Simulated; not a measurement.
{"formula": "Ba2TiSe4", "space_group": "P2_1/m", "property": "electronic permittivity and Born charges", "method": {"name": "HSE06 perturbation theory, with the ions held, on the structure from r²SCAN+rVV10", "program": "dft", "known_error": "In our tests of HSE06 on 19 crystals without moments, the electronic permittivity was typically 2% from the measured one, and at worst 35% too low."}, "notes": ["The indices and the reflectance, at normal incidence, hold well below the gap and above the vibrations, and the polarisability is by Clausius and Mossotti's relation. A single permittivity is a mean over directions, and the single index and the reflectance follow from the mean electronic permittivity. The principal indices are listed lowest first, and the birefringence is their spread.", "Tensors have x along a and y in the plane of a and b, and a Born tensor is that of the atom at its site's listed position, with a row for each direction of the field. An element's sites are numbered in the structure's order.", "The structure's stability wasn't tested in HSE06.", "The remaining notes are on the crystal's structure and ground state.", "The gap in r²SCAN+rVV10 is typically 20 to 30% too narrow, by our tests."], "caution": "Some of these results are doubtful; see the notes after them.", "structure": {"cell": {"a": 7.06, "b": 7.023, "c": 9.27, "beta": 109.28}, "sites": [["Ba", "2e", 0.2087, 0.25, 0.0408], ["Ba", "2e", 0.2935, 0.25, 0.5792], ["Ti", "2e", 0.791, 0.25, 0.2096], ["Se", "2e", 0.5793, 0.25, 0.3633], ["Se", "2e", 0.6269, 0.25, 0.9398], ["Se", "4f", 0.0157, 0.5088, 0.2754]], "relaxed_in": "r²SCAN+rVV10", "starting_structure": "a calculated one from the Alexandria database"}, "values": {"electronic_permittivity": 5.41, "refractive_index": 2.33, "principal_refractive_indices": [2.291, 2.313, 2.373], "birefringence": 0.082, "reflectance_below_the_gap": 0.159, "electronic_polarisability_Å3_per_formula_unit": 30.8, "electronic_permittivity_tensor": [[5.34, 0, -0.04], [0, 5.63, 0], [-0.04, 0, 5.26]], "born_charges_e": [{"site": "Ba1", "mean": 2.41, "tensor": [[2.78, 0, -0.36], [0, 2.44, 0], [-0.05, 0, 2.02]]}, {"site": "Ba2", "mean": 2.9, "tensor": [[2.53, 0, 0.18], [0, 2.63, 0], [-0.12, 0, 3.54]]}, {"site": "Ti", "mean": 2.38, "tensor": [[2.5, 0, -0.07], [0, 2.37, 0], [-0.07, 0, 2.28]]}, {"site": "Se1", "mean": -2.06, "tensor": [[-2.87, 0, 0.91], [0, -1.36, 0], [1.06, 0, -1.95]]}, {"site": "Se2", "mean": -1.98, "tensor": [[-1.61, 0, -0.39], [0, -1.43, 0], [-0.6, 0, -2.89]]}, {"site": "Se3", "mean": -1.83, "tensor": [[-1.66, -0.36, -0.14], [-0.36, -2.33, -0.2], [-0.11, -0.1, -1.5]]}]}, "ground_state": {"method": "r²SCAN+rVV10", "program": "dft", "energy_above_hull_meV_per_atom": 0, "magnetic_order": "none"}, "notes_on_the_results": {"notes": ["Those differ slightly, which adds to the error of any difference between the runs, and can by itself fail a check.", "The field's k-mesh was a little too coarse. So HSE06's response is corrected by two thirds of the change that r²SCAN shows from that mesh to a converged one, since HSE06's electronic permittivity changed by about that share in our tests. Uncorrected, the mean electronic permittivity is 5.30."]}, "run_times": {"this_property": ["HSE06 single point (14 atoms, 12 k-points): 18 s on 16 vCPUs (AMD EPYC).", "HSE06 DFPT permittivity and Born charges with their ground state (14 atoms, 12 k-points): 16 min on 32 vCPUs (AMD EPYC).", "r²SCAN DFPT permittivity and Born charges with their ground state (14 atoms, 12 k-points): 1.9 min on 16 vCPUs (Intel Xeon).", "r²SCAN DFPT permittivity and Born charges with their ground state (14 atoms, 36 k-points, further k-points of its own for the field's response): 55 s on 16 vCPUs (AMD EPYC).", "Together these used 9.6 vCPU-hours."]}}